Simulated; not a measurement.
{"formula": "HfSbAs", "space_group": "P4/nmm", "property": "optical response and colour of a metal", "method": {"name": "r²SCAN", "program": "dft", "known_error": "In our tests on 21 metals, its reflectance near 633 nm missed the measured one by 4 percentage points in the median, but by 19 to 28 in copper, TiN and AuAl₂, and in an earlier test by 38 in VN."}, "notes": ["The spectrum is that of independent particles, without local fields or spin–orbit coupling. The free electrons' damping isn't calculated, but taken as 0.1 eV. The transitions between bands are smeared by 0.1 eV, and their lifetimes, which would smooth peaks and dips, are left out.", "A reflectance is a flat surface's at normal incidence, and the colour is that of its mirror reflection in daylight. They and ε are means over polarisations. The film is free-standing and has that mean ε, and the sunlight is AM1.5G. The sphere is far smaller than the wavelength, and a value for a range is a mean over photon energy.", "The lowest plasmon is taken as the first energy at which ε₁ rises through zero with an ε₂ under 2, or under 5 if that zero is sharp. The strongest peak of energy loss can lie far higher. Over 8 eV ε₁ often grazes zero, so the plasmon can be many eV wide, and another zero could have counted. Its energy hasn't been tested against measurement."], "values": {"unscreened_plasma_energy_of_free_electrons_eV": 4.8, "least_unscreened_plasma_energy_over_polarisations_eV": 2.55, "polarisation_of_plasmon_and_onset": "across c", "lowest_plasmon_eV": 18.59, "interband_onset_eV": null, "reflectance_percent": {"450 nm": 49, "550 nm": 56, "633 nm": 56, "650 nm": 55}, "permittivity_at_633_nm": {"ε1": 9.6, "ε2": 29}, "interband_ε2": {"0.5 eV": 22, "0.75 eV": 20, "1 eV": 21, "1.25 eV": 17, "1.5 eV": 18, "2 eV": 29, "3 eV": 18, "5 eV": 15}, "colour_CIELAB": {"L*": 79, "a*": 0, "b*": 6, "C*": 6}, "sunlight_absorbed_by_an_opaque_piece_percent": 45, "daylight_through_a_10_nm_film_percent": 19, "width_of_hyperbolic_range_eV": 0.0, "absorption_of_a_small_sphere_in_water_um2_per_um3": {"400 to 700 nm": 11, "700 to 1350 nm": 4.8}, "mean_interband_ε2_from_800_to_2500_nm": 19}, "structure": {"origin_choice": 2, "cell": {"a": 3.896, "c": 8.372}, "sites": [["Hf", "2c", 0.25, 0.25, 0.2475], ["Sb", "2c", 0.25, 0.25, 0.6174], ["As", "2a", 0.75, 0.25, 0]], "relaxed_in": "r²SCAN", "starting_structure": "a calculated one from the Alexandria database"}, "ground_state": {"method": "r²SCAN", "program": "dft", "energy_above_hull_meV_per_atom": 130, "magnetic_order": "none"}, "notes_on_the_results": {"notes": ["The free electrons' plasma energy is 4.80 eV (5.6 across c and 2.5 along c). The plasmon is given for light polarised across c, where the crystal conducts best. That polarisation's ε₁ first rises through zero at 1.26 eV, but with an ε₂ of 19 that is too damped to count as a plasmon. The lowest zero that is sharp, or has little loss, is the plasmon at 18.59 eV.", "Up to 8 eV, the mean ε₂ of the transitions between bands has local peaks of 29 at 2.0 eV and 20 at 4.0 eV. For light polarised across c, the ε₂ of the transitions between bands is already over 1 at 0.3 eV, the lowest energy that is looked at, so no onset is given. A clear window, in which it stays under 1 just above the plasmon, is looked for only where the plasmon lies under 5 eV.", "At 633 nm, depending on the polarisation, it reflects 58% across c and 51% along c, a contrast of 7 points.", "Between 0.5 and 5 eV, a small sphere of it in water absorbs with its most prominent peak at 1.28 eV, where its cross-section for each volume is 5.9 μm² per μm³ and ε is 0.73 + 19i for the polarisation that absorbs most. By 5 eV that cross-section has risen further, to 35. The sphere's plasmon needs ε₁ near −3.5 and a small ε₂.", "From 0.49 eV to 1.26 eV, ε₁ is negative for one polarisation and positive for another, and that is the widest of several such stretches. But to count as hyperbolic it has to be larger in size than ε₂ in both, and no such range is 0.05 eV wide. Within that stretch it comes nearest at 0.83 eV, where ε is −20 + 27i across c and 14 + 18i along c."]}, "run_times": {"this_property": ["r²SCAN single point with independent-particle optics (6 atoms, 486 k-points, 105 bands, k·p interpolation between the k-points): 53 s on 4 vCPUs (AMD EPYC)."]}}